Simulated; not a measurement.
{"formula": "YCu4Al8", "space_group": "I4/mmm", "property": "surface energy and work function", "of": {"face": "(1 0 0)", "terminations": ["Al, with Al at 0.59 Å and 4 Cu at 0.86 Å beneath it as cut", "YAl4, with Al at 1.32 Å beneath it as cut"]}, "method": {"name": "r²SCAN on a slab", "program": "dft", "known_error": "In our r²SCAN tests, work functions were 0.2 eV too low on average and up to 0.7 (37 faces of 16 crystals), and five elements' mean surface energies within 21% of measurement; compounds' are untested."}, "notes": ["The surface stress is rough: in our test on one face of a metal, it went from 0.8 to 1.9 N/m with the mesh and the thickness.", "The cut breaks 24.7 Al–Al (2.65 to 3.16 Å), 18.0 Cu–Al (2.54 to 2.67 Å), 9.0 Y–Cu (3.34 Å) and 6.7 Y–Al (3.05 to 3.19 Å) bonds per nm², for the two new faces together.", "The slab's two sides differ, so its energy and stress are their means, and any pair of numbers is in the order of the terminations.", "The slab is bare and stoichiometric. A learned potential (PET-OMat) chose its cut and starting positions, from which r²SCAN relaxed it, with its middle held. A reconstruction may have been missed, and no other thickness was tried."], "structure": {"cell": {"a": 8.743, "c": 5.094}, "sites": [["Y", "2a", 0, 0, 0], ["Cu", "8f", 0.25, 0.25, 0.25], ["Al", "8i", 0.3484, 0, 0], ["Al", "8j", 0.2806, 0.5, 0]], "relaxed_in": "r²SCAN", "starting_structure": "a calculated one from the Materials Project", "slab": {"atoms": 39, "thickness_A": 13.1, "surface_cell": {"a": 5.09, "b": 8.74, "gamma": 90.0}}}, "values": {"mean_surface_energy_J_per_m2": 1.09, "work_function_eV": [4.4, 3.98], "mean_tensile_surface_stress_averaged_over_directions_N_per_m": 2.4, "outer_atoms_move_out_from_slab_middle_A": [{"Al": -0.13}, {"Y": -0.03, "Al": 0.07}]}, "ground_state": {"method": "r²SCAN", "program": "dft", "energy_above_hull_meV_per_atom": 0, "magnetic_order": "none"}, "notes_on_the_results": {"notes": ["Another cut of this face gives 1.18 J/m², as the mean of its two sides."]}, "run_times": {"this_property": ["The learned potential PET-OMat, first guess at the structure, which DFT may not use (13 atoms): 10 s on 4 vCPUs (AMD EPYC).", "The learned potential PET-OMat, screening and relaxations of candidate slabs, 3 runs (at most 112 atoms): from 43 s (1 face) to 2.9 min (12 faces) on 16 vCPUs (Intel Xeon), summing to 4.6 min.", "r²SCAN relaxation in a fixed cell, 6 runs (cell with vacuum): from 31 s (26 atoms, 64 k-points, 4 steps) to 3.4 min (78 atoms, 20 k-points, 6 steps) on 16 vCPUs (AMD EPYC), summing to 9.6 min.", "r²SCAN single point, 12 runs: from 14 s (13 atoms, 11×11×11 k-mesh) to 4.4 min (78 atoms, 45 k-points, cell with vacuum) on 16 vCPUs (AMD EPYC), summing to 17 min.", "Together these used 8.3 vCPU-hours.", "These runs were for 6 cuts of its faces together."]}}